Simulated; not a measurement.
{"formula": "Tl3In3CrBr8", "space_group": "C2/m", "property": "magnetic ordering temperature, exchange couplings and magnons", "method": {"name": "r²SCAN+U+rVV10 (U = 1 eV on Cr) fit to collinear orders' energies, with a classical Monte Carlo", "program": "The DFT code and UppASD 6.0.2", "known_error": "On oxides and fluorides with a U it was mostly too low, and came within a quarter of the measured ordering temperature for 7 of 9 in our first test but only 1 of 11 in a second, where it gave 0.1 to 2 times the measured one, and it was far too high for a ferromagnetic iodide."}, "notes": ["These values belong to the calculated collinear order, which may well not be the real one, and another order would have others.", "The couplings are from the energies of collinear orders, with the relaxed crystal held. 15 runs were made, in cells of up to 60 atoms. The k-meshes have 4 to 8 points.", "The Curie–Weiss temperature is much rougher than an ordering temperature, and can have the wrong sign where couplings compete.", "A coupling's neighbours are the number of such pairs that an atom of its first site has, on average.", "With the same couplings, quantum spins S would have mean-field and Curie–Weiss temperatures (S + 1)/S times as large as these classical ones.", "With a U the couplings and magnons may still be too strong. Classical spins order too low, which can hide that in the temperature.", "The values leave out spin–orbit coupling.", "The remaining notes are on the crystal's structure and ground state.", "In our tests on five chlorides and bromides, the gap in r²SCAN with a U was up to 1.5 eV too narrow.", "r²SCAN+U+rVV10 can choose the wrong magnetic order, or give one to a crystal that really has none.", "With a U, an order of the d orbitals can distort a crystal far more than it really does."], "caution": "Some of these results are doubtful; see the notes after them.", "values": {"neel_temperature_K": 0.96, "mean_field_temperature_K": 2.0, "curie_weiss_temperature_K": -0.85, "model_keeps_the_order": true, "magnon_bandwidth_meV": 0.34, "mean_spins_with_what_they_induce_μB": {"Cr": 4.0}, "chief_couplings": [{"pair": "Cr–Cr", "distance_Å": 9.17, "neighbours": 2, "spins": "opposed", "J_meV": -0.15}, {"pair": "Cr–Cr", "distance_Å": 9.19, "neighbours": 2, "spins": "opposed", "J_meV": -0.11}, {"pair": "Cr–Cr", "distance_Å": 9.19, "neighbours": 6, "spins": "67% opposed", "J_meV": 0.04}, {"pair": "Cr–Cr", "distance_Å": 9.19, "neighbours": 2, "spins": "parallel", "J_meV": 0.03}]}, "structure": {"cell": {"a": 15.941, "b": 9.17, "c": 9.192, "beta": 125.2}, "sites": [["Tl", "2a", 0, 0, 0], ["Tl", "4f", 0.25, 0.25, 0.5], ["In", "2d", 0, 0.5, 0.5], ["In", "4e", 0.25, 0.25, 0], ["Cr", "2c", 0, 0, 0.5], ["Br", "4i", 0.2326, 0, 0.7351], ["Br", "4i", 0.2511, 0, 0.2493], ["Br", "8j", 0.0003, 0.2003, 0.6996]], "relaxed_in": "r²SCAN+U+rVV10 (U = 1 eV on Cr)", "starting_structure": "a calculated one from the Alexandria database"}, "ground_state": {"method": "r²SCAN+U+rVV10", "program": "dft", "energy_above_hull_meV_per_atom": 80, "magnetic_order": "antiferromagnetic", "kind_of_order_is_decided_in_this_method": false}, "notes_on_the_results": {"notes": ["They are fitted to E = −Σ J e·e over pairs of unit vectors, so a positive J favours parallel spins. There are 6 couplings, out to 9.2 Å, which take in those of longer bonds. The fit misses the energies by 0.02 meV per spin, where those energies span 0.68 meV per spin. So large a misfit could hide weak couplings that matter, so the results are rough.", "All of one atom's couplings add up to: Cr +0.53 meV. In such a sum each counts as positive where it favours this order. In the model, parallel spins lie 0.37 meV per spin above this order, with the structure held.", "In the model this order is stable against every small turn, so no spiral, canting or other order lies lower.", "In one direction its order has next to no stiffness, since its layers or chains are hardly coupled or since couplings cancel, and a lone layer or chain of such spins never quite orders. So the Monte Carlo's figure is only an estimate: the temperature at which the order spreads across the finite sample that was simulated, or across one of its layers. Whether and where the real crystal orders would depend on its anisotropy and on quantum fluctuations, which are left out.", "The magnons are from linear spin-wave theory without anisotropy, and long waves travel at 0.25 km/s in the fastest direction and 0.01 in the slowest. But the long waves depend too much on distant couplings for that to be given as a value.", "The remaining notes are on the crystal's structure and ground state.", "The crystal's relaxation began in space group R-3m with 15 atoms in the primitive cell, and didn't keep that symmetry.", "The magnetic order is undecided, since the lowest states are too close to rank with confidence. The spins lie 9.2 Å or more apart and hardly couple, so they would be paramagnetic at all but the lowest temperatures.", "The gap depends on the order: in r²SCAN+U+rVV10 and on the same k-points, another state, with a net moment of 4.0 μB per formula unit, has a gap that is 0.20 eV narrower."]}, "run_times": {"this_property": ["r²SCAN+U+rVV10 single point, 15 runs (spin-polarised): from 20 s (30 atoms, 8 k-points) to 89 s (60 atoms, 8 k-points) on 16 vCPUs (Intel Xeon), summing to 12 min.", "UppASD, classical Heisenberg Monte Carlo temperature scan with the model's ground state and spin waves (2 spins and 12 couplings per cell, supercells of some thousands of spins): 24 s on 16 vCPUs (AMD EPYC).", "Together these used 3.3 vCPU-hours."]}}